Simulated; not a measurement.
{"formula": "LiNbO3", "space_group": "R3c", "property": "point defect", "of": {"defect": "B on Li's site"}, "method": {"name": "r²SCAN supercell at one k-point, searched from several starting structures in PBEsol, corrected for its size, and set against HSE06's band edges, with the energies of the states that are stable or nearly so from a larger supercell of 190 atoms", "program": "VASP 6.6.1, with our DFT code for the band edges and the permittivity, and pydefect 0.10.1 for the correction", "known_error": "This sort of defect wasn't checked systematically, but donors' levels deeper than 0.1 eV were 0.4 eV from measured ones on average, and anion vacancies' 0.6 eV; formation energies were 0.5 eV off for Schottky and Frenkel pairs, nearly all in halides, and a like calculation of neutral oxygen vacancies was 0.8 eV off; those tests had no larger supercell."}, "notes": ["Charges from +2 to 0 were calculated, in a supercell of 80 atoms whose images lie 10.3 Å apart. There, at one mean-value k-point, away from Γ, VASP relaxed 13 defect structures with PBEsol, and then, with r²SCAN, the best at each charge that the defect held. A relaxation stops, often at its first step in the second functional, once it is predicted to gain under 4 meV more in the first or 8 meV in the second, and that gain is counted. One that runs out of steps may have up to 50 meV left. The size correction (after Kumagai and Oba) uses a static permittivity of 24 to 39 by axis.", "Only the nearest neighbours are listed, so longer bonds may be left out. In such a compound of Nb, HSE06's gap may be too wide as well as too narrow, and the levels' depths err with it. The edges' error also passes into the formation energies of charged states, and of those with a shallow or localised carrier.", "The remaining notes are on the crystal's structure and ground state.", "In a wide-gap oxide of Ti, V, Nb, Ta, Mo or W, the gap in r²SCAN is typically 0 to 15% below the measured edge of absorption, by our tests."], "caution": "Some of these results are doubtful; see the notes after them.", "structure": {"cell": {"a": 5.137, "c": 13.885}, "sites": [["Li", "6a", 0, 0, 0], ["Nb", "6a", 0, 0, 0.2178], ["O", "18b", 0.0448, 0.3436, 0.2808]], "relaxed_in": "r²SCAN", "starting_structure": "a measured one from the Crystallography Open Database"}, "values": {"host_band_gap_eV": 5.03, "stable_charges": [2, 1, 0], "further_charges_may_be_stable": true, "transition_levels": [{"charges": "+2/+1", "above_valence_band_eV": 4.13, "below_conduction_band_eV": 0.9, "kind": "electron localised at the defect"}, {"charges": "+1/0", "above_valence_band_eV": null, "below_conduction_band_eV": null}], "formation_energy_with_fermi_level_at_valence_band_top_eV": {"+2": -6.41, "+1": -2.27, "0": null}, "formation_energy_with_fermi_level_in_mid_gap_eV": -1.37, "growth_for_these_energies": {"favours_the_defect": "most", "chemical_potentials_from_elements_at_0_K_eV": {"B": -1.22, "Li": -1.97}, "in_equilibrium_with": ["solid NbBO₄ from the Materials Project", "solid LiNbO₂ from the Materials Project"]}, "unpaired_electrons": {"+2": 0, "+1": 1}, "capture_of_a_carrier": {"charge_before": 1, "captures": "hole", "zero_phonon_line_eV": 4.14, "relaxation_energy_eV": 0.79, "mean_phonon_energy_meV": 91, "huang_rhys_factor": 8.7, "classical_barrier_to_nonradiative_capture_eV": 3.55, "emission_peak_if_radiative_eV": 3.35, "emission_width_at_300_K_eV": 0.65}}, "ground_state": {"method": "r²SCAN", "program": "our DFT code", "energy_above_hull_meV_per_atom": 0, "magnetic_order": "none"}, "notes_on_the_results": {"notes": ["Aligned by the mean electrostatic potential, HSE06's valence-band top lies 0.72 eV below r²SCAN's, and its conduction-band bottom 0.37 eV above r²SCAN's, whose gap is 3.94 eV with the supercell's settings. Unless it is said below, a deep level stays put while those edges move, so its depth changes by that edge's shift.", "With r²SCAN, VASP also relaxed the states that are stable or nearly so in a larger supercell, of 190 atoms whose images lie 13.7 Å apart, and corrected them likewise. That changed their energies by +0.07 eV at +2 and −0.04 eV at +1 with the electron trapped. The results include those changes, while the structures, the relaxation that follows a capture and any other state's energy are the first cell's. Counting from the valence-band top, the first cell alone gave (+2/+1) at 4.24 eV; (+1/0) not settled. A still larger cell might move (+2/+1) by up to as much again, either way.", "At the level (+2/+1) the electron is localised on a single Nb (one with 6 O neighbours). Its energy is taken from the orbital that it fills, in the distorted cell with that orbital empty, since r²SCAN would spread it out, and moves with the conduction-band bottom from r²SCAN to HSE06. The level (+1/0) isn't given: a further electron may well be held like the one before it, but this method can't show how deeply. It isn't known whether the defect can turn negative.", "At a charge of +2, it has 3 O at 1.40 Å, where Li had 6 O at 2.05 to 2.24 Å (of which 3 O are now 2.91 Å away), and lies 0.7 Å off the site. At a charge of +1 the defect has the localised electron. 67% of its orbital is on one Nb, with 6% on another Nb nearby. The first Nb's 6 bonds to O, of 1.89 to 2.15 Å, lengthen by between 0.01 and 0.11 Å.", "At a charge of +1 the defect can capture a hole from the valence-band top, which frees 4.14 eV. The atoms then move, by 1.4 amu^½ Å in mass-weighted distance, and give 0.79 eV to phonons, so the emission peaks at 3.35 eV. Of that relaxation, 0.38 eV is the correction for the cell's size, mostly for the ions' polarisation beyond it. The motion and its forces are only those within the cell. By the forces that set off that motion, the phonons' mean energy is 91 meV, and so the Huang–Rhys factor is 8.7. That makes the band 0.63 eV wide at half its height in the cold, and 0.65 eV at 300 K. The two states' parabolas cross 3.5 eV up, which is the classical barrier to capture without light. Any error in HSE06's gap passes into these energies. Stiff modes rule the phonons' mean energy, so the Huang–Rhys factor is a lower bound. The hole is taken from its band's edge, though by this method it first traps itself in this crystal, by 0.73 eV, which would lower the zero-phonon line by as much. In our tests in GaN, this method's emission peaks were 0.15 to 0.9 eV too low.", "These further numbers aren't settled. A state at a charge of 0 isn't counted, since this method can't put a further, loosely held electron on the same footing as the trapped first one. If it is counted, then by r²SCAN's own states, at +2, +1 and 0, without the trapped one, (+1/0) lies 0.15 eV below the conduction-band bottom. A carrier in a wide orbital is counted from its band edge there, and moves with it from r²SCAN to HSE06. The energy of so spread an electron depends on the cell. At its one k-point, the perfect crystal's lowest empty level lies 0.00 eV above the conduction-band bottom.", "By this method an electron also traps itself in the perfect crystal, by 0.37 eV, so no more than the rest of its depth binds it to the defect.", "These numbers aren't settled, and are only for information. With the Fermi level at the valence-band top, the formation energy came out at 2.75 eV or less at a charge of 0. A bound isn't a run's energy, but that of the next charge with a weakly bound carrier added.", "O₂ is taken as no richer than at 1000 K and 1 bar, and all else is at 0 K. With the Fermi level less than 3.20 eV above the valence-band top its energy is below zero, so it would form until it had pushed the Fermi level back.", "The functionals r²SCAN, HSE06 and DD-RSH-CAM agree that this defect can turn positive (a donor level), and that it is stable at a charge of +2, +1 and 0. A level counts here however deep it is, and needn't dope the crystal. Further charges may be stable in each. The one level that can be compared is (+2/+1): r²SCAN, HSE06 and DD-RSH-CAM put it 82%, 80% and 75% of the way up their gaps, and differ by 7% of the gap. Levels that aren't settled in r²SCAN, HSE06 or DD-RSH-CAM are left out of this comparison, and the functionals may differ more on those. These results aren't independent: each hybrid starts from r²SCAN's structures and spins and tries no other charge, and r²SCAN takes HSE06's band edges.", "Across a series of dopants on Li's site in this crystal, r²SCAN, HSE06 and DD-RSH-CAM mostly agree on the trend of the levels that all three give as values. Among 10 dopants, 13 pairs of those levels have the same charges and lie at least 5% of the gap apart in some functional, and all three put 11 of these pairs in the same order. That leaves out any level that one of them doesn't settle, on which they may agree less. On whether a dopant can turn positive, negative, both or neither anywhere in the gap, they agree for 7 of the 7 whose stable charges all three give."]}, "run_times": {"this_property": ["Our DFT code, r²SCAN single point (10 atoms, 108 k-points): 6 s on 4 vCPUs (AMD EPYC).", "Our DFT code, HSE06 single point with band energies (10 atoms, 4×4×4 k-mesh, bands at 5 k-points): 23 s on 16 vCPUs (AMD EPYC).", "Our DFT code, r²SCAN single point with band energies (10 atoms, 6×6×6 k-mesh, bands at 4 k-points): 8 s on 4 vCPUs (AMD EPYC).", "Our DFT code, r²SCAN DFPT Γ-point phonons, permittivity and Born charges with their ground state (10 atoms, 108 k-points, further k-points of its own for the field's response): 26 s on 4 vCPUs (AMD EPYC 9R45).", "pydefect, finite-size charge corrections, 18 runs: 2 to 4 s each on 4 vCPUs, summing to 45 s.", "Its runs, timed or not, include those on the perfect crystal, and any on an element, but not those behind its hull of competing phases."]}}